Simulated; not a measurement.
{"formula": "Sr3Au6Sn5", "space_group": "Pmmn", "property": "electric field gradients and quadrupole couplings", "method": {"name": "r²SCAN", "program": "dft", "known_error": "These runs use's own PAW data, which differ from the ground state's."}, "notes": ["The gradients are for atoms at rest. Vzz is the tensor's principal value of largest size. A coupling is the size of eQVzz/h, for the isotope's tabulated quadrupole moment Q (Stone, IAEA, INDC(NDS)-0833, 2021). A site's number counts its element's sites in the structure's order.", "Spin–orbit coupling is left out, which can move the gradients at and beside Au and Sn. In our tests it moved some heavy elements' by next to nothing, and Bi's in Bi₂Se₃ by over half."], "caution": "Some of these results are doubtful; see the notes after them.", "structure": {"origin_choice": 2, "cell": {"a": 4.66, "b": 13.865, "c": 10.531}, "sites": [["Sr", "2a", 0.25, 0.25, 0.2413], ["Sr", "4e", 0.25, 0.5657, 0.2494], ["Au", "2b", 0.25, 0.75, 0.0378], ["Au", "2b", 0.25, 0.75, 0.4873], ["Au", "4e", 0.25, 0.1084, 0.983], ["Au", "4e", 0.25, 0.5742, 0.6225], ["Sn", "2a", 0.25, 0.25, 0.7902], ["Sn", "4e", 0.25, 0.1212, 0.5243], ["Sn", "4e", 0.25, 0.5796, 0.8852]], "relaxed_in": "r²SCAN", "starting_structure": "a calculated one from the Alexandria database"}, "values": {"sites": {"Sr1": {"Vzz_1e21_V_per_m2": 3.79, "asymmetry": 0.34, "isotope": "87Sr", "quadrupole_coupling_size_MHz": 28.0, "highest_NQR_line_MHz": 4.62}, "Sr2": {"Vzz_1e21_V_per_m2": 2.73, "asymmetry": 0.17, "isotope": "87Sr", "quadrupole_coupling_size_MHz": 20.2, "highest_NQR_line_MHz": 3.35}, "Au1": {"Vzz_1e21_V_per_m2": 4.66, "asymmetry": 0.84, "Vzz_axis": "along c", "isotope": "197Au", "quadrupole_coupling_size_MHz": 61.7, "highest_NQR_line_MHz": 34.3}, "Au2": {"Vzz_1e21_V_per_m2": 19.4, "asymmetry": 0.67, "Vzz_axis": "along c", "isotope": "197Au", "quadrupole_coupling_size_MHz": 257, "highest_NQR_line_MHz": 138}, "Au3": {"Vzz_1e21_V_per_m2": 9.71, "asymmetry": 0.03, "Vzz_axis": "at 75° to its shortest bond (to Sn)", "isotope": "197Au", "quadrupole_coupling_size_MHz": 128, "highest_NQR_line_MHz": 64.2}, "Au4": {"Vzz_1e21_V_per_m2": -10.4, "asymmetry": 0.04, "Vzz_axis": "at 39° to its shortest bond (to Sn)", "isotope": "197Au", "quadrupole_coupling_size_MHz": 137, "highest_NQR_line_MHz": 68.5}, "Sn1": {"Vzz_1e21_V_per_m2": 10.9, "asymmetry": 0.52}, "Sn2": {"Vzz_1e21_V_per_m2": 11.9, "asymmetry": 0.64}, "Sn3": {"Vzz_1e21_V_per_m2": 8.89, "asymmetry": 0.3}}}, "ground_state": {"method": "r²SCAN", "program": "dft", "energy_above_hull_meV_per_atom": 22, "magnetic_order": "none"}, "notes_on_the_results": {"notes": ["By Löwdin's projections in the DFT code, Au2's d orbitals hold 9.68 electrons, and dxy + dx²−y² − (dxz + dyz)/2 − dz² is −0.08, with z along the axis of Vzz; Au3's d orbitals hold 9.64 electrons, and dxy + dx²−y² − (dxz + dyz)/2 − dz² is −0.01, with z along the axis of Vzz; Au4's d orbitals hold 9.66 electrons, and dxy + dx²−y² − (dxz + dyz)/2 − dz² is 0.00, with z along the axis of Vzz. These counts move charge from anions to cations, so they compare only between sites with like neighbours, and to about 0.03 electron. A positive imbalance makes Vzz more positive, but uneven p orbitals, which aren't counted, often outweigh it.", "The gradient at Au1, Au2, Au3 and Au4 is less sure than the known error says. Those of linear gold(I) were 11 to 38% too small, and those of square-planar gold(III) up to 1.9 mm/s off, most of all where the measured one is near zero.", "At Sr1, Sr2, Sn1, Sn2 and Sn3, a coarser mesh of k-points may change the gradient by up to a quarter, or by 0.04 × 10²¹ V/m² where it is small.", "Where the asymmetry is near 1, Vzz's sign and axis say little."]}, "run_times": {"this_property": ["r²SCAN single point with electric field gradients (28 atoms, 144 k-points): 3.1 min on 4 vCPUs (Intel Xeon).", "r²SCAN single point with electric field gradients on a coarser k-mesh as a check (28 atoms, 84 k-points): 2.1 min on 4 vCPUs (Intel Xeon).", "r²SCAN single point (28 atoms, 144 k-points): 59 s on 16 vCPUs (Intel Xeon).", "Together these used 37 vCPU-minutes."]}}